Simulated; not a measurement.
{"formula": "NpHICl", "space_group": "R3m", "property": "relaxed structure and formation energy", "method": {"name": "r²SCAN+rVV10", "program": "dft", "known_error": "On compounds of Pa to Cm in our tests, with or without rVV10, it missed over 50 measured formation enthalpies by 0.07 to 0.08 eV per atom and 147 volumes by 2.2% on average."}, "notes": ["A learned potential took the relaxation's first steps, and DFT finished it. No distortion of lower symmetry was looked for, except any that an order of spins or orbitals brings, so the crystal may be unstable against one.", "The values with spin–orbit coupling rest on a further run, with no atom moved and the spins started along c. All the others leave it out. With Pa to Cm we haven't tested the coupling's effect on the formation energy against measurement, and it can differ much between functionals and between programs.", "The hull is built from a list of measured and predicted phases of these elements, in the same method. Most of those were relaxed by a learned potential and then loosely by DFT, which in a few left the potential's cell as it was.", "In our tests the cohesive energies of Th to Cm missed by up to 1 eV per atom.", "The formation energy leaves out zero-point energy, which matters with so much hydrogen.", "Our list of phases has no other structure of this formula, so none was compared.", "A partly filled 5f shell has several states in r²SCAN, and a calculation can end in one that is up to 0.1 eV per atom above the lowest, with another gap and another ranking of the magnetic orders.", "The moments on neptunium are the spins alone, without the orbital moment, which opposes the spin and is usually as large or larger. The real moments on neptunium, and their order, may be quite different, or they may vanish.", "Neptunium has no stable isotope, so this crystal is radioactive.", "With spin–orbit coupling a gap in r²SCAN+rVV10 is usually too narrow, so it needn't be nearer the real one than the gap without.", "r²SCAN+rVV10 can choose the wrong magnetic order, or give one to a crystal that really has none."], "structure": {"cell": {"a": 4.004, "c": 21.303}, "sites": [["Np", "3a", 0, 0, 0], ["H", "3a", 0, 0, 0.337], ["I", "3a", 0, 0, 0.7703], ["Cl", "3a", 0, 0, 0.5867]], "relaxed_in": "r²SCAN+rVV10", "before_relaxation": {"source": "a calculated one from the Alexandria database", "space_group": "R3m", "cell": {"a": 3.946, "c": 23.039}, "sites": [["Np", "3a", 0, 0, 0], ["H", "3a", 0, 0, 0.3367], ["I", "3a", 0, 0, 0.7621], ["Cl", "3a", 0, 0, 0.5918]]}}, "values": {"formation_energy_eV_per_atom": -1.556, "energy_above_hull_meV_per_atom": 2, "cohesive_energy_eV_per_atom": 4.06, "band_gap_eV": 1.83, "gap_is_direct": false, "least_direct_gap_eV": 1.87, "density_g_per_cm3": 6.75, "volume_Å3_per_atom": 24.64, "magnetic_order": "antiferromagnetic", "kind_of_order_is_decided_in_this_method": true, "net_moment_μB_per_formula_unit": 0.0, "formation_energy_with_spin_orbit_eV_per_atom": -1.496, "band_gap_with_spin_orbit_eV": 1.59, "dimensions_of_bonding": 2, "is_polar": true, "nearest_neighbours_Å": {"Np–H": 2.31, "Np–Cl": 2.87, "H–I": 3.14}, "neighbours": {"Np": "3 H at 2.31 Å, 3 Cl at 2.87 Å and 3 I at 3.20 Å", "H": "3 Np at 2.31 Å", "I": "3 H at 3.14 Å and 3 Np at 3.20 Å", "Cl": "3 Np at 2.87 Å"}, "lowest_mixture_of_other_formulas": [{"formula": "NpHI2", "space_group": "R3m", "share_of_atoms": 0.5, "formation_energy_eV_per_atom": -1.223, "structure_is_from": "Alexandria"}, {"formula": "NpCl3", "space_group": "P6_3/m", "share_of_atoms": 0.333, "formation_energy_eV_per_atom": -2.533, "structure_is_from": "the Materials Project"}, {"formula": "NpH3", "space_group": "Pm-3n", "share_of_atoms": 0.167, "formation_energy_eV_per_atom": -0.618, "structure_is_by_analogy": true}], "energy_above_that_mixture_meV_per_atom": 2}, "notes_on_the_results": {"notes": ["Through its 3 H, 3 I and 3 Cl, Np shares faces with 6 Np.", "The strongest bonds, judged by their lengths, form layers, and the shortest contact between those is I–Cl at 3.94 Å.", "The formation energy is relative to α-Np, H₂ molecules, solid I₂ and Cl₂ molecules.", "Its gap is called direct or indirect in the zone of the magnetic cell, which is 4 times as large as the crystal's primitive cell and folds its bands. r²SCAN puts the filled 5f levels of neptunium too high and the empty ones too low, so the real gap may be much wider than r²SCAN's, as it was by 1.5 to 2 eV in our tests of three dioxides."]}, "run_times": {"relaxation_and_ground_state": ["The learned potential PET-OMat, first guess at the structure, which DFT may not use (4 atoms): 10 s on 4 vCPUs (AMD EPYC).", "r²SCAN+rVV10 single point, 9 runs (spin-polarised): from 8 s (4 atoms, 108 k-points, light settings) to 60 s (8 atoms, 64 k-points, light settings) on 4 vCPUs, summing to 5.5 min.", "r²SCAN+rVV10 single point, 3 runs (spin-polarised, light settings): from 20 s (8 atoms, 196 k-points) to 59 s (16 atoms, 32 k-points) on 16 vCPUs, summing to 1.7 min.", "r²SCAN+rVV10 relaxation, 2 runs (4 atoms, spin-polarised): 40 s (108 k-points, 4 steps) and 1.9 min (100 k-points, 11 steps) on 4 vCPUs (AMD EPYC).", "r²SCAN+rVV10 relaxation, 6 runs (spin-polarised): from 22 s (4 atoms, 512 k-points, 2 steps) to 3.0 min (16 atoms, 128 k-points, 4 steps) on 16 vCPUs, summing to 9.2 min.", "r²SCAN+rVV10 single point with band energies, 3 runs (16 atoms, spin-polarised): from 75 s (16 k-points, bands at 13 k-points) to 3.7 min (128 k-points, bands at 96 k-points) on 16 vCPUs, summing to 7.1 min.", "r²SCAN+rVV10+SOC single point with band energies, 2 runs (16 atoms, 16 k-points): 3.2 min (bands at 13 k-points) and 12 min (with a search for the band edges over many further k-points) on 16 vCPUs (AMD EPYC).", "Together these used 9.4 vCPU-hours."]}}